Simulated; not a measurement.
{"formula": "C12H18Co3N4O18", "space_group": "P-1", "property": "Bader charges", "method": {"name": "r²SCAN+U+rVV10 (U = 2.3 eV on Co), with Bader's analysis of the density", "program": "our DFT code", "known_error": "In our tests on over 100 crystals, our DFT code's and VASP's mean charges of an element differed by 0.01 e in the median, and by about 0.3 e at most, in perchlorates, where our DFT code's match a calculation with all the electrons."}, "notes": ["Sites are numbered by element in the order of the structure's list, and are given only where an element's atoms differ by 0.05 e or more.", "A Bader charge is not an oxidation state: in a salt it's usually smaller, and in an alloy it also counts how the atoms share the space.", "Our own script averages the atoms' charges, and gives any maximum of the density on a bond between two like atoms of a non-metal or metalloid to those atoms.", "The remaining notes are on the crystal's structure and ground state.", "In our tests on oxides, the gap in r²SCAN with a U missed measured ones by 0.5 eV on average, and was about as often too wide as too narrow.", "r²SCAN+U+rVV10 can choose the wrong magnetic order, or give one to a crystal that really has none."], "caution": "The crystal's structure or ground state is in some doubt; see the notes after the results.", "structure": {"cell": {"a": 7.289, "b": 8.883, "c": 9.07, "alpha": 113.23, "beta": 109.11, "gamma": 96.97}, "sites": [["N", "2i", 0.0858, 0.1799, 0.2623], ["N", "2i", 0.097, 0.2762, 0.5493], ["H", "2i", 0.2212, 0.6621, 0.2254], ["H", "2i", 0.2127, 0.8136, 0.176], ["H", "2i", 0.3071, 0.8618, 0.9888], ["H", "2i", 0.326, 0.6027, 0.5109], ["H", "2i", 0.3898, 1.0126, 0.1915], ["H", "2i", 0.3067, 0.9446, 0.6341], ["H", "2i", 0.3868, 0.8767, 0.4916], ["H", "2i", 0.486, 0.2739, 0.9601], ["H", "2i", 0.5187, 0.3775, 0.8609], ["Co", "1a", 0, 0, 0], ["Co", "2i", 0.1135, 0.2511, 0.7758], ["C", "2i", 0.0323, 0.15, 0.381], ["C", "2i", 0.1903, 0.3374, 0.3088], ["C", "2i", 0.1955, 0.4336, 0.591], ["C", "2i", 0.2333, 0.3608, 0.1663], ["C", "2i", 0.2404, 0.5669, 0.7752], ["C", "2i", 0.2477, 0.4734, 0.4741], ["O", "2i", 0.0842, 0.9926, 0.6655], ["O", "2i", 0.1554, 0.2305, 0.015], ["O", "2i", 0.1822, 0.7687, 0.2516], ["O", "2i", 0.1696, 0.517, 0.8633], ["O", "2i", 0.2679, 0.9374, 0.081], ["O", "2i", 0.344, 0.7162, 0.8283], ["O", "2i", 0.3373, 0.5032, 0.2043], ["O", "2i", 0.4174, 0.9013, 0.6127], ["O", "2i", 0.4228, 0.2849, 0.8536]], "relaxed_in": "r²SCAN+U+rVV10 (U = 2.3 eV on Co)", "starting_structure": "a measured one from the Crystallography Open Database"}, "values": {"mean_charges_e": {"N": -1.31, "H": 0.59, "Co": 1.46, "C": 1.09, "O": -1.26}, "charges_of_unlike_sites_e": {"H1": 0.64, "H2": 0.64, "H3": 0.65, "H4": 0.16, "H5": 0.66, "H6": 0.62, "H7": 0.62, "H8": 0.62, "H9": 0.64, "C1": 1.89, "C2": 0.55, "C3": 0.55, "C4": 1.76, "C5": 1.75, "C6": 0.02, "O1": -1.29, "O2": -1.26, "O3": -1.26, "O4": -1.25, "O5": -1.29, "O6": -1.25, "O7": -1.27, "O8": -1.24, "O9": -1.25}, "mean_basin_volumes_Å3": {"N": 13.0, "H": 2.1, "Co": 9.4, "C": 6.7, "O": 15.7}}, "ground_state": {"method": "r²SCAN+U+rVV10", "program": "our DFT code", "energy_above_hull_meV_per_atom": 107, "magnetic_order": "ferrimagnetic", "kind_of_order_is_decided_in_this_method": false}, "notes_on_the_results": {"notes": ["The remaining notes are on the crystal's structure and ground state.", "The magnetic order is undecided, since the lowest states are too close to rank with confidence."]}, "run_times": {"this_property": ["Our DFT code, r²SCAN+U+rVV10 single point with Bader charges (55 atoms, 96 k-points, spin-polarised): 4.2 min on 16 vCPUs (Intel Xeon)."]}}